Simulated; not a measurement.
{"material": "amorphous Al₅₇Ca₄₃ oxide", "family": "silicate glasses and oxynitrides", "design": {"base": "Al", "second": "Ca", "second_percent": 43, "third": null, "third_percent": 0, "fourth": null, "fourth_percent": 0, "nitrogen": 0}, "nominal_atomic_percent": {"Al": 24.95, "Ca": 18.82, "O": 56.24}, "method": "One cell of this glass, which learned potentials quenched from the melt and DFT then relaxed. One cell's values scatter about the glass's. Springs kept the hot anions from pairing. So fast a quench leaves more disorder than a real glass has, and the composition may really crystallise or unmix. VASP then calculated the cells in r²SCAN+rVV10 at one k-point, without spin. A cell counts as relaxed if no force is over 0.15 eV/Å. A learned potential proposes how the ions follow a strain or a field, and directions in which it slides are pinned. That can leave one cell's modulus a fifth too high. The moduli are Voigt's averages, an upper bound. Neighbours are counted within 1.32 times the cation's usual distance to its three nearest anions, and their means are over the cations. The mean bond length averages each kind of bond's median. The formation energy is from the elements' crystals and molecules, whose runs had their own cutoff and k-meshes, with no correction. The electrons' responses are plain r²SCAN's. The spectrum is of independent electrons on a finer mesh, with the empty bands raised by HSE06's shift. Tauc's line is fitted where α is 30,000 to 200,000 per cm, and no gap is given where it ends well below the cells' lowest transitions. The index is at 633 nm, from ε∞ in a finite field, with that spectrum's dispersion.", "check_against_measurements": {"summary": "Against measurements on dense films and bulk glasses of oxides and oxynitrides, this method's mean error, and its root-mean-square error in a change, were: density 1% low and 5% (45 cases); Young's modulus 18% low and 21% (29 cases); index 1% high and 3% (34 cases); dielectric constant κ 3% low and 37% (76 cases); Tauc gap 13% low and 23% (31 cases, and 1 with no value). Over amorphous materials of all sorts, they were 1% high and 2% for 50 bond lengths, and 1% high and 13% for 53 coordination numbers. No formation energy or thermal conductivity was compared.", "properties": {"density": {"bar": "met", "least_change_taken_as_resolved": "12%"}, "Young's modulus": {"bar": "missed, with an error in a change of 21% (23% among films), against a bar of 11% and 64% for predicting no change", "least_change_taken_as_resolved": "26%"}, "refractive index": {"bar": "missed, with an error in a change of 4.1% among films, against a bar of 3.5% and 19% for predicting no change", "least_change_taken_as_resolved": "7%"}, "dielectric constant κ": {"bar": "missed, with an error in a change of 37% (45% among films), against a bar of 15% and 90% for predicting no change", "least_change_taken_as_resolved": "57%"}, "Tauc gap": {"bar": "missed, with an error in a change of 23%, against a bar of 9% and 39% for predicting no change", "least_change_taken_as_resolved": "26%"}, "mean bond length": {"bar": "missed, with an error in a change of 2.7% among films, against a bar of 2% and 22% for predicting no change", "least_change_taken_as_resolved": "4%"}, "mean coordination number": {"bar": "missed, with an error in a change of 13% (15% among films), against a bar of 10% and 69% for predicting no change", "least_change_taken_as_resolved": "17%"}}}, "atoms_in_the_cell": {"Al": 24, "Ca": 18, "O": 54}, "density_g_per_cm3": 2.966, "youngs_modulus_gpa": 101.752, "mean_coordination": 4.881, "mean_bond_length_angstrom": 2.099, "formation_energy_ev_per_atom": -3.289, "static_dielectric_constant": 10.334, "refractive_index": 1.703, "tauc_gap_ev": 5.382, "bulk_modulus_gpa": 80.328, "shear_modulus_gpa": 39.473, "electronic_dielectric_constant": 2.844, "hse06_gap_between_levels_at_gamma_ev": 5.103, "failures": [], "structure_from_the_learned_potential": {"cubic_cell_side_angstrom": 10.784, "positions_angstrom": {"Al": [[8.409, 1.5, 10.304], [3.181, 8.788, 1.893], [2.463, 0.837, 9.236], [9.425, 1.617, 2.315], [8.872, 6.23, 8.213], [5.142, 1.485, 10.335], [1.604, 6.58, 4.052], [9.585, 0.141, 5.304], [4.208, 9.255, 9.567], [6.51, 0.061, 5.387], [10.297, 8.115, 6.222], [6.347, 7.421, 9.196], [9.057, 7.472, 0.236], [3.111, 4.437, 6.048], [5.598, 3.066, 5.018], [8.51, 4.247, 1.075], [10.627, 10.629, 8.221], [3.938, 6.581, 0.252], [1.421, 2.685, 0.931], [1.491, 1.724, 6.294], [8.518, 4.116, 4.13], [10.338, 4.07, 9.528], [4.39, 5.587, 3.598], [5.17, 8.584, 4.078]], "Ca": [[6.585, 6.464, 1.898], [0.686, 3.387, 3.703], [1.363, 7.741, 9.119], [2.631, 3.971, 9.159], [3.956, 7.281, 6.673], [0.475, 10.306, 0.731], [0.857, 6.053, 1.069], [6.96, 5.79, 5.929], [8.841, 2.741, 6.892], [3.775, 10.637, 6.566], [1.602, 9.562, 4.292], [6.657, 10.12, 1.75], [7.272, 10.329, 8.296], [4.703, 3.555, 1.439], [3.575, 1.155, 3.095], [0.322, 5.045, 6.677], [6.431, 4.293, 9.46], [9.361, 7.297, 3.295]], "O": [[8.08, 0.533, 6.094], [8.137, 7.308, 9.452], [8.911, 3.252, 10.372], [4.753, 3.955, 6.28], [5.415, 6.826, 4.345], [10.733, 0.759, 6.623], [5.945, 9.048, 9.688], [8.429, 0.795, 1.144], [2.282, 10.249, 2.153], [0.364, 5.668, 3.276], [2.476, 3.065, 2.264], [3.285, 8.744, 8.189], [4.242, 5.905, 1.872], [2.961, 5.595, 4.629], [7.969, 5.727, 3.735], [1.77, 3.366, 5.702], [5.816, 10.099, 6.782], [2.094, 7.677, 2.773], [10.501, 8.955, 7.719], [2.271, 1.986, 10.438], [0.953, 7.381, 5.485], [10.698, 8.1, 0.224], [7.284, 3.451, 5.197], [9.16, 6.833, 6.573], [6.808, 4.384, 0.962], [5.527, 6.391, 10.342], [2.538, 1.518, 7.662], [5.355, 1.332, 4.875], [9.797, 1.05, 3.878], [0.657, 4.033, 0.109], [1.179, 10.452, 9.357], [8.983, 3.341, 2.55], [5.023, 3.959, 3.618], [4.1, 0.227, 9.553], [10.417, 5.797, 8.943], [5.152, 1.205, 1.287], [6.002, 6.892, 7.602], [6.592, 9.653, 4.095], [8.069, 8.202, 1.502], [4.642, 3.136, 9.949], [2.199, 0.766, 5.002], [9.285, 0.516, 9.131], [9.934, 9.235, 4.908], [3.422, 8.359, 0.165], [2.539, 5.951, 10.296], [8.038, 4.721, 7.917], [0.182, 1.645, 1.542], [9.856, 3.879, 5.215], [4.863, 8.739, 2.35], [0.042, 3.249, 8.093], [3.726, 8.966, 4.996], [6.788, 1.409, 9.632], [2.557, 5.447, 7.346], [9.233, 5.837, 0.938]]}}, "structure_relaxed_by_dft": {"cubic_cell_side_angstrom": 10.773, "positions_angstrom": {"Al": [[8.394, 1.498, 10.296], [3.177, 8.784, 1.892], [2.462, 0.839, 9.223], [9.411, 1.61, 2.316], [8.867, 6.227, 8.206], [5.139, 1.482, 10.318], [1.606, 6.571, 4.044], [9.574, 0.146, 5.303], [4.201, 9.249, 9.555], [6.502, 0.058, 5.39], [10.282, 8.107, 6.207], [6.345, 7.422, 9.191], [9.048, 7.47, 0.236], [3.113, 4.438, 6.049], [5.597, 3.064, 5.018], [8.49, 4.238, 1.069], [10.614, 10.615, 8.217], [3.934, 6.58, 0.257], [1.411, 2.678, 0.931], [1.485, 1.727, 6.29], [8.52, 4.11, 4.124], [10.325, 4.062, 9.519], [4.389, 5.574, 3.598], [5.168, 8.575, 4.071]], "Ca": [[6.582, 6.454, 1.898], [0.695, 3.368, 3.707], [1.369, 7.72, 9.105], [2.615, 3.976, 9.154], [3.955, 7.273, 6.664], [0.49, 10.286, 0.723], [0.856, 6.041, 1.07], [6.959, 5.775, 5.927], [8.834, 2.745, 6.894], [3.77, 10.621, 6.547], [1.589, 9.559, 4.273], [6.646, 10.102, 1.733], [7.273, 10.307, 8.287], [4.695, 3.549, 1.432], [3.566, 1.162, 3.097], [0.325, 5.039, 6.67], [6.396, 4.312, 9.437], [9.364, 7.282, 3.287]], "O": [[8.07, 0.531, 6.103], [8.134, 7.315, 9.436], [8.903, 3.241, 10.363], [4.759, 3.969, 6.277], [5.417, 6.817, 4.341], [10.722, 0.756, 6.623], [5.939, 9.046, 9.687], [8.407, 0.796, 1.146], [2.285, 10.249, 2.155], [0.368, 5.645, 3.277], [2.47, 3.063, 2.26], [3.284, 8.723, 8.179], [4.231, 5.9, 1.874], [2.964, 5.597, 4.632], [7.966, 5.717, 3.722], [1.772, 3.368, 5.701], [5.808, 10.066, 6.779], [2.087, 7.668, 2.761], [10.485, 8.946, 7.705], [2.258, 1.989, 10.421], [0.949, 7.37, 5.474], [10.693, 8.089, 0.236], [7.283, 3.449, 5.193], [9.151, 6.819, 6.56], [6.788, 4.377, 0.954], [5.523, 6.394, 10.337], [2.546, 1.512, 7.646], [5.343, 1.33, 4.89], [9.787, 1.068, 3.887], [0.653, 4.032, 0.113], [1.185, 10.433, 9.341], [8.971, 3.336, 2.542], [5.013, 3.944, 3.614], [4.092, 0.228, 9.548], [10.411, 5.789, 8.934], [5.143, 1.206, 1.285], [5.996, 6.879, 7.601], [6.579, 9.656, 4.086], [8.055, 8.195, 1.499], [4.634, 3.132, 9.932], [2.184, 0.771, 4.99], [9.278, 0.51, 9.133], [9.928, 9.233, 4.895], [3.413, 8.358, 0.164], [2.537, 5.948, 10.286], [8.036, 4.715, 7.919], [0.176, 1.629, 1.534], [9.852, 3.869, 5.216], [4.861, 8.721, 2.341], [0.054, 3.244, 8.083], [3.716, 8.959, 4.975], [6.779, 1.397, 9.612], [2.552, 5.452, 7.344], [9.212, 5.828, 0.926]]}}, "run_times": ["melt and quench on the learned potential PET-MAD-S 1.6 (with VASP's single points, to correct its pressure), 6 runs (96 to 103 atoms): 3,314 to 5,915 s each on 4 vCPUs (AMD EPYC, Intel Xeon).", "r²SCAN+rVV10 relaxation in VASP, 6 runs (96 to 103 atoms): 323 to 555 s each on 16 vCPUs (AMD EPYC, Intel Xeon).", "r²SCAN response to a field in VASP, 4 runs (96 to 103 atoms): 1,334 to 1,666 s each on 16 vCPUs (AMD EPYC, Intel Xeon).", "r²SCAN+rVV10 force constants in VASP, 4 runs (96 to 103 atoms): 508 to 750 s each on 16 vCPUs (AMD EPYC).", "r²SCAN+rVV10 elastic constants in VASP, 6 runs (96 to 103 atoms): 757 to 1,427 s each on 16 vCPUs (AMD EPYC, Intel Xeon).", "HSE06 levels in VASP, 4 runs (96 to 103 atoms): 96 to 240 s each on 16 vCPUs (AMD EPYC, Intel Xeon).", "r²SCAN optical spectrum in VASP, 4 runs (96 to 103 atoms): 452 to 889 s each on 16 vCPUs (AMD EPYC, Intel Xeon)."]}